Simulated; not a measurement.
{"formula": "NaH", "space_group": "Fm-3m", "property": "a structure, formation energy and energy above competing phases from up to four learned potentials", "method": {"name": "a look by learned potentials, starting from the crystal as relaxed in r²SCAN", "program": "UPET 0.3.1; MACE 0.3.16; ASE 3.30", "run_in": "the learned potential PET-MAD", "as_run": ["Learned potentials relaxed the crystal again, with its symmetry kept, so the structure and all values here come from their relaxations and not from DFT's. They give no moments and no gap. This is PET-MAD's structure."], "in_general": "Up to four learned potentials, and not DFT, relax the crystal, its elements and its likeliest competing phases: PET-MAD 1.6 and PET-OMATPES, which learned r²SCAN, and PET-OMat and MACE-MPA-0, which learned PBE. The first that suits it gives the values. None has dispersion or tells magnetic orders apart. For nine in ten dense, nonmagnetic crystals, volume was within 1% of r²SCAN's, and energy above competing phases within 25 meV per atom. ASE relaxes each structure, and our own scripts compare their energies. A gas is taken as a solid, with a fixed correction to r²SCAN's gas in the potentials that learned that functional."}, "notes": ["potential | learned from | space group | volume (Å³ per atom) | formation energy (eV per atom) | height above the lowest mixture (meV per atom)", "Fixed settings of the potentials' relaxations of a crystal and its competing phases, unless a run says otherwise: BFGS moves the atoms and the cell together, in steps of up to 0.15 Å, until the forces are under 0.003 eV/Å or ten energies in a row lie within 0.04 meV per atom. It stops after 300 steps, or fewer in a cell of over 20 atoms, and has then settled only if its energy moved by under 2 meV per atom in the last fifth of those steps."], "structure": {"cell": {"a": 4.794}, "sites": [["Na", "4a", 0, 0, 0], ["H", "4b", 0.5, 0.5, 0.5]], "relaxed_in": "r²SCAN", "starting_structure": "a measured one from the Crystallography Open Database"}, "values": {"volume_in_a_learned_potential_at_its_own_relaxed_structure_in_Å³_per_atom": 13.69, "formation_energy_in_a_learned_potential_at_its_own_relaxed_structures_in_eV_per_atom": -0.284, "energy_above_competing_phases_in_a_learned_potential_at_its_own_relaxed_structures_in_meV_per_atom": -284}, "notes_on_the_results": {"notes": ["Learned potentials relaxed the crystal again, with its symmetry kept, so the structure and all values here come from their relaxations and not from DFT's. They give no moments and no gap. This is PET-MAD's structure.", "Relaxed NaH: space group Fm-3m, 2 atoms in the primitive cell, 13.69 Å³ per atom, 1.46 g/cm³", "{\"group\": \"Fm-3m\", \"cell\": {\"a\": 4.784}, \"sites\": [[\"Na\", \"4a\", 0, 0, 0], [\"H\", \"4b\", 0.5, 0.5, 0.5]]}", "Neighbours: Na has 6 H at 2.39 Å [NaH₆ octahedron]. H has 6 Na at 2.39 Å. The shortest Na–Na distance is 3.38 Å.", "PET-MAD | r²SCAN | Fm-3m | 13.69 | −0.284 | −284", "PET-OMATPES | r²SCAN | Fm-3m | 13.60 | −0.294 | −294", "PET-OMat | PBE | Fm-3m | 14.12 | −0.197 | −197", "MACE-MPA-0 | PBE | Fm-3m | 14.38 | −0.192 | −192", "Each potential's energies are on its own scale. It relaxed the elements too. In PET-MAD the energy above these competing phases is −284 meV per atom, which is the height above the mixture.", "In each potential, the lowest mixture is 50% elemental H (based on a solid in space group Cmce) and 50% elemental Na (space group Im-3m), by atoms.", "Relaxing the crystal took 2 steps in PET-MAD, 2 steps in PET-OMATPES (from PET-MAD's result), 2 steps in PET-OMat and 2 steps in MACE-MPA-0."]}, "run_times": {"this_calculation": ["The learned potentials MACE-MPA-0, PET-MAD, PET-OMat and PET-OMATPES, relaxation in each, 5 runs: from 16 s (1 atom) to 22 s (2 atoms) on 4 vCPUs (AMD EPYC), summing to 99 s."]}}